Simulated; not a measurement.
{"what": "the Ti 2p and N 1s XPS lines at a defect", "defect": "a vacancy of N", "place": "4.3 Å inside the electrode from interface 1", "stack": "amorphous HfO₂ between TiN(001) electrodes with 5.2 more O per nm²", "series": ["XPS lines: A vacancy of N, in a stack of amorphous HfO₂ between TiN(001) electrodes with 5.2 more O per nm², by its depth"], "model": "The clean cell has 301 atoms and an area of 116 Å², with sides of 10.8 and 10.8 Å. It repeats the electrode and the oxide with no vacuum, so it's a shorted capacitor with two interfaces, whose outer planes of metal are 20.0 Å apart. The electrode is 5 atomic planes of rock-salt TiN(001). It has r²SCAN's lattice. The oxide has 6 O atoms beyond its formula for each interface. So thin a glass lies partly in layers along the electrodes. In r²SCAN this glass's bands lie about 0.3 eV higher in its middle than near its faces, which a charged defect feels. The learned potential PET-MAD melted the oxide and cooled it over 19 ps to its bulk's density, with springs that kept the electrode whole and the layers from mixing. r²SCAN took the lowest of 3 such stacks, tried 14 local disturbances on it (none of the last round lowered it by over 0.06 eV), and relaxed its atoms and period. It is one model, and a real interface has many structures. A barrier comes from a straight line through the oxide's inner potentials, extended towards the metal, though in a glass they can bend. ", "method": "XPS binding energies by ΔSCF in VASP 6.6.1, with plane waves to 420 eV and PAW potentials, in the meta-GGA r²SCAN, the meta-GGA LAK and the GGA PBEsol, each self-consistent. A binding energy is the total energy with one core electron taken from one atom, less the ground state's, with the atoms held. The valence electrons relax about the hole. The hole is spherical and has no spin, and the other core electrons are frozen, so there are no multiplets, spin–orbit splittings, satellites or widths. The structures were relaxed beforehand in our DFT code's r²SCAN. The runs have the one k-point (¼, ¼, 0), 0.2 eV of Gaussian smearing and no spin. The electron goes to the Fermi level, so the cell stays neutral. The hole's periodic images are removed by this study's own model of a Gaussian charge between grounded plates, with the oxide's calculated optical permittivity. The metal's electrons screen the hole, partly on its own atom, whose gain is counted in the bands within about 1 eV of the Fermi level. Holes are made only in the metal and within about 5.5 Å of it, since in so small a cell a further one and its images can pull the oxide's conduction band down to the Fermi level. The defect has the lowest form that a search found near its site, from starts that were built by rule or proposed by learned potentials. It's named as it was built, and its bonds show what it became. Only a few of the added and near atoms have a hole. Most near ones were picked for a bond to an added atom or for the largest change of their potential in our DFT code, so they aren't typical. The Fermi level sets its charge. Its own images are removed by that model too, with the static permittivity and a charge that is fitted to the far atoms' levels. The PAW files are Hf_sv_GW, N, O and Ti_sv. Where mixing didn't settle, a run went on by direct minimisation, and any error from FEXCP is that first try's.", "known_errors": "Against measurements, this study's HSE06 values (r²SCAN's at metals) were off on average by 0.32 eV (28.4%) in 55 shifts of atoms at interfaces or defects (with the right sign in 50 of the 51 of 0.3 eV or more), 0.33 eV (12.1%) in 16 shifts between layers (with the right sign in 16 of the 16 of 0.3 eV or more) and 0.42 eV (42% of a typical shift of 1 eV) in 38 lines counted from another element's or from a metal's Fermi level. Our marks are 25% with nine right signs in ten for each of the first two groups, and 0.5 eV for the third. By those, the first misses. Without GeO₂'s values, whose miss led us to change Ge's PAW file, the first group was 0.29 eV (26.6%) off, and the first misses. 49 more measured values have no calculated one. A measured peak's assignment to a bonding is itself often inferred, and some were measured on another shell, as Ga's and Ge's 3d. As a test of the frozen core, HSE06's shifts between gas molecules were set against all-electron ΔSCF in PySCF: Ti 2p was, in one shift, 0.29 eV (7%) too large; N 1s was, on average over 5 shifts, 0.07 eV (2%) off. The oxide's binding energies include this model's interface dipole, and are probably too high: against 18 measurements, such stacks' barriers for electrons in our DFT code's HSE06 were 0.8 eV off on average (25%) with oxidised interfaces and 1.3 eV (42%) with stoichiometric ones, mostly too low. In r²SCAN, in two stacks on Ru, a 4 × 4 mesh of k-points lowered the metal's line by 0.12 to 0.13 eV, which can be most of a metal atom's shift, and six of the oxide's by up to 0.06 eV (6% of a shift of 1 eV). In four stacks, twice the area moved eight of the oxide's lines by −0.07 to +0.12 eV. It raised most those whose hole draws part of an electron into the oxide, as happens where the barrier is low. ", "notes": ["With the defect, 17 bonds beyond the defect's own atoms have formed or broken, so the changes include a rearrangement of the stack.", "In r²SCAN this glass's bands lie about 0.3 eV higher in its middle than near its faces, which a charged defect feels. "], "conventions": "A shift is positive where the binding energy is higher, and counts from a layer's mean line in the clean stack: Ti 2p and N 1s from that of the electrode. A mean line is that of the layer's regular inner atoms, with their mean initial state and the mean screening of up to three of them. In the oxide they are those 3 to 5.5 Å from the metal, which screens them more than it would a thick film, and so unevenly that this zero is uncertain by a few tenths of an eV. A shift's initial-state part is that of the core's Kohn–Sham level in the ground state, and its final-state part is the rest, which comes from how the hole is screened. Each binding energy is calculated as a difference from the same line in a gas, and put on an absolute scale by the measured Ti 2p₃/₂ at 465.4 eV in TiCl₄ (as given in Kahk, Faraday Discuss., 236, 364, 2022) and N 1s at 405.56 eV in NH₃ (as given in Huang, J. Chem. Theory Comput., 20, 7990, 2024). A shift uses no measured value. Bader charges are our DFT code's, in r²SCAN, without the hole. Atoms keep their numbers in the clean stack. A depth counts from the plane that divides two layers, which an interface's own atoms can lie on either side of. Added atoms follow the last. A change is an atom's binding energy with the defect, less its own in the clean stack. Places in Å count from the defect's centre, with z across the layers.", "mean_lines_of_the_clean_stack": [{"line": "Ti 2p", "layer": "electrode", "inner_atoms": 13, "of_which_a_hole_counts_in_the_mean": 1, "shift_eV": "the zero", "Ti 2p₃/₂ binding energy from the Fermi level, eV": {"r²SCAN": 455.06, "LAK": 454.93, "PBEsol": 455.51}, "standard_deviation_of_their_initial_state_shifts_in_PBEsol_eV": 0.03}, {"line": "N 1s", "layer": "electrode", "inner_atoms": 13, "of_which_a_hole_counts_in_the_mean": 1, "shift_eV": "the zero", "N 1s binding energy from the Fermi level, eV": {"r²SCAN": 397.29, "LAK": 397.24, "PBEsol": 397.5}, "standard_deviation_of_their_initial_state_shifts_in_PBEsol_eV": 0.02}], "the_same_atoms_in_the_clean_stack": [{"atom": "Ti101", "place": "2.2 Å into the electrode from the electrode's outer plane at interface 1", "bonds_angstrom": {"N99": 2.088, "N91": 2.091, "N121": 2.104, "N98": 2.118, "N69": 2.124, "N90": 2.14}, "bader_charge": 1.91, "Ti 2p shift, eV": {"r²SCAN": 0.26, "LAK": 0.29, "PBEsol": 0.19}, "parts_of_PBEsol's_shift_eV": {"initial_state": 0.16, "final_state": 0.03}, "Ti 2p₃/₂ binding energy from the Fermi level, eV": {"r²SCAN": 455.32, "LAK": 455.22, "PBEsol": 455.7}}, {"atom": "N99", "place": "2.2 Å into the electrode from the electrode's outer plane at interface 1", "bonds_angstrom": {"Ti104": 2.082, "Ti93": 2.082, "Ti101": 2.088, "Ti102": 2.105, "Ti77": 2.148, "Ti129": 2.579}, "bader_charge": -1.76, "N 1s shift, eV": {"r²SCAN": -0.51, "LAK": -0.54, "PBEsol": -0.48}, "parts_of_PBEsol's_shift_eV": {"initial_state": -0.37, "final_state": -0.11}, "N 1s binding energy from the Fermi level, eV": {"r²SCAN": 396.78, "LAK": 396.7, "PBEsol": 397.02}}, {"atom": "N75", "place": "4.3 Å into the electrode from the electrode's outer plane at interface 2", "bonds_angstrom": {"Ti104": 2.099, "Ti78": 2.112, "Ti52": 2.113, "Ti76": 2.114, "Ti77": 2.118, "Ti67": 2.123}, "bader_charge": -1.85, "N 1s shift, eV": {"r²SCAN": 0.03, "LAK": 0.03, "PBEsol": 0.03}, "parts_of_PBEsol's_shift_eV": {"initial_state": 0.03, "final_state": 0.0}, "N 1s binding energy from the Fermi level, eV": {"r²SCAN": 397.32, "LAK": 397.27, "PBEsol": 397.53}}], "with_the_defect": [{"place": "4.3 Å into the electrode from the electrode's outer plane at interface 1", "new_bonds_angstrom": {"Ti76–N85": 2.14, "Ti76–N99": 2.11, "Ti76–N103": 2.19, "Ti76–N127": 2.11, "Ti104–N111": 2.03, "Ti104–N121": 2.19, "Ti104–N122": 2.11, "Ti104–O287": 2.05, "Ti129–O132": 2.15, "Ti129–O188": 2.07, "Ti129–O192": 2.17, "Ti129–O216": 1.97}, "broken_bonds_angstrom": {"N46–Ti76": 4.74, "N56–Ti76": 3.64, "N68–Ti76": 4.68, "N75–Ti104": 4.82, "N85–Ti104": 4.8, "N98–Ti104": 3.7, "N99–Ti129": 4.61, "N103–Ti104": 3.67, "N111–Ti129": 4.62, "N122–Ti129": 3.63, "N127–Ti129": 3.66, "Hf191–O268": 2.84}, "atoms_with_a_hole": [{"atom": "Ti101", "which": "2.2 Å from the defect's centre", "place": "2.0 Å into the electrode from the electrode's outer plane at interface 1", "bonds_angstrom": {"N121": 2.052, "N98": 2.077, "N99": 2.102, "N90": 2.123, "N91": 2.135}, "bader_charge": 1.66, "Ti 2p shift, eV": {"r²SCAN": -0.22, "LAK": -0.2, "PBEsol": -0.25}, "parts_of_PBEsol's_shift_eV": {"initial_state": -0.23, "final_state": -0.02}, "Ti 2p₃/₂ binding energy from the Fermi level, eV": {"r²SCAN": 454.83, "LAK": 454.73, "PBEsol": 455.25}, "change_eV": {"r²SCAN": -0.49, "LAK": -0.5, "PBEsol": -0.45}, "parts_of_PBEsol's_change_eV": {"initial_state": -0.38, "final_state": -0.07}}, {"atom": "N99", "which": "3.0 Å from the defect's centre", "place": "2.2 Å into the electrode from the electrode's outer plane at interface 1", "bonds_angstrom": {"Ti93": 2.084, "Ti101": 2.102, "Ti76": 2.11, "Ti102": 2.131, "Ti77": 2.154, "Ti104": 2.157}, "bader_charge": -1.84, "N 1s shift, eV": {"r²SCAN": -0.07, "LAK": -0.09, "PBEsol": -0.06}, "parts_of_PBEsol's_shift_eV": {"initial_state": -0.04, "final_state": -0.02}, "N 1s binding energy from the Fermi level, eV": {"r²SCAN": 397.22, "LAK": 397.15, "PBEsol": 397.43}, "change_eV": {"r²SCAN": 0.43, "LAK": 0.45, "PBEsol": 0.41}, "parts_of_PBEsol's_change_eV": {"initial_state": 0.33, "final_state": 0.08}}, {"atom": "N75", "which": "3.0 Å from the defect's centre", "place": "4.3 Å into the electrode from the electrode's outer plane at interface 2", "bonds_angstrom": {"Ti76": 2.06, "Ti67": 2.069, "Ti52": 2.073, "Ti77": 2.08, "Ti78": 2.098}, "bader_charge": -1.72, "N 1s shift, eV": {"r²SCAN": -0.64, "LAK": -0.66, "PBEsol": -0.62}, "parts_of_PBEsol's_shift_eV": {"initial_state": -0.52, "final_state": -0.1}, "N 1s binding energy from the Fermi level, eV": {"r²SCAN": 396.65, "LAK": 396.58, "PBEsol": 396.88}, "change_eV": {"r²SCAN": -0.67, "LAK": -0.69, "PBEsol": -0.65}, "parts_of_PBEsol's_change_eV": {"initial_state": -0.54, "final_state": -0.11}}], "near_atoms_angstrom": {"Ti73": [-0.4, 2.12, 0.03], "Ti77": [-2.14, -0.45, -0.04], "Ti49": [0.05, -0.03, -2.22], "Ti72": [2.19, 0.39, 0.04], "Ti101": [0.01, -0.02, 2.24], "N99": [-2.05, -0.4, 2.11], "N38": [2.07, 0.4, -2.1], "N61": [1.68, 2.46, -0.01], "N39": [-0.39, 2.06, -2.12], "N70": [-2.48, 1.66, -0.02], "N47": [-2.05, -0.41, -2.16], "N91": [-0.4, 2.08, 2.14], "N75": [-1.71, -2.49, -0.05], "N98": [0.42, -2.05, 2.18], "N68": [2.55, -1.62, -0.02], "N90": [2.09, 0.42, 2.15], "N46": [0.45, -2.05, -2.25], "Ti76": [-1.58, -2.45, 2.01]}, "PBEsol's initial-state changes of the near atoms' lines, with no hole, eV": {"Ti73 2p": -0.28, "Ti77 2p": -0.24, "Ti49 2p": -0.14, "Ti72 2p": -0.22, "Ti101 2p": -0.38, "N99 1s": 0.33, "N38 1s": 0.03, "N61 1s": 0.05, "N39 1s": 0.02, "N70 1s": -0.02, "N47 1s": 0.06, "N91 1s": 0.21, "N75 1s": -0.54, "N98 1s": -0.31, "N68 1s": -0.5, "N90 1s": 0.19, "N46 1s": -0.36, "Ti76 2p": 0.09}}], "agreement_of_the_functionals_on_the_changes": {"margin": 0.1, "all methods": {"on_each_atom's_sign": {"agree": 3, "disagree": 0}, "on_each_pair's_order": {"agree": 3, "disagree": 0}}, "LAK against r²SCAN": {"on_each_atom's_sign": {"agree": 3, "disagree": 0}, "on_each_pair's_order": {"agree": 3, "disagree": 0}, "mean_difference": -0.00333, "mean_absolute_difference_as_percent_of_the_mean_size": 3.1, "mean_absolute_difference_in_changes_between_atoms_as_percent_of_their_mean_size": 3.6}, "PBEsol against r²SCAN": {"on_each_atom's_sign": {"agree": 3, "disagree": 0}, "on_each_pair's_order": {"agree": 3, "disagree": 0}, "mean_difference": 0.0133, "mean_absolute_difference_as_percent_of_the_mean_size": 5.0, "mean_absolute_difference_in_changes_between_atoms_as_percent_of_their_mean_size": 5.5}}, "median minutes for one hole on 32 CPUs, with each functional starting from the last one's orbitals": {"PBEsol": 12.9, "r²SCAN": 12.3, "LAK": 11.7}, "run_times": ["single points of the ground state in VASP, in PBEsol, then r²SCAN, then LAK, 2 runs (300 to 301 atoms): 2,054 to 3,814 s each on 32 vCPUs (AMD EPYC, Intel Xeon).", "single points with a core hole in VASP, in PBEsol, then r²SCAN, then LAK, 8 runs (300 to 301 atoms): 1,470 to 3,103 s each on 32 vCPUs (AMD EPYC, Intel Xeon)."]}